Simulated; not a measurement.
{"formula": "MnCuAuZn", "space_group": "F-43m", "property": "Mössbauer parameters", "of": {"nucleus": "197Au"}, "method": {"name": "r²SCAN", "program": "dft", "known_error": "In our tests on ten salts, and no alloy, its splittings missed the measured ones by 0.4 mm/s on average, and by as much where they were small."}, "notes": ["The parameters are for atoms at rest. They are calculated with harder PAW data than usual. Velocities are for the γ ray of 77.3 keV.", "The hyperfine field rests on the calculated magnetic order, leaves out its orbital and dipolar parts, which can be as large, and isn't given as a value. It has hardly been tested at this nucleus, and may be several times off.", "The line was fitted to shifts from −1.47 to +2.45 mm/s, so one outside that range may be further off.", "The values leave out spin–orbit coupling.", "The remaining notes are on the crystal's structure and ground state.", "r²SCAN can give a metal moments that are too large, or that the real one lacks, and can choose the wrong order."], "values": {"sites": {"Au": {"isomer_shift_mm_per_s": null, "quadrupole_splitting_mm_per_s": 0, "contact_hyperfine_field_T": null}}}, "structure": {"cell": {"a": 6.115}, "sites": [["Mn", "4a", 0, 0, 0], ["Cu", "4c", 0.25, 0.25, 0.25], ["Au", "4b", 0.5, 0.5, 0.5], ["Zn", "4d", 0.75, 0.75, 0.75]], "relaxed_in": "r²SCAN", "starting_structure": "a calculated one from the Open Quantum Materials Database"}, "ground_state": {"method": "r²SCAN", "program": "dft", "energy_above_hull_meV_per_atom": 74, "magnetic_order": "ferromagnetic"}, "notes_on_the_results": {"notes": ["At Au the isomer shift comes out as +2.69 mm/s.", "At Au the calculation gives a contact hyperfine field of −43.5 T, counted as positive along the crystal's net spin moment.", "By Löwdin's projections, Au's d orbitals hold 9.72 electrons. These counts move charge from anions to cations, so they compare only between sites with like neighbours, and to about 0.03 electron.", "The isomer shift is against a source in Pt, from the density at the nucleus by a straight line that is fitted to the measured shifts of 12 sites. It misses those by nearly a fifth of their range, so the shift isn't given as a value."]}, "run_times": {"this_property": ["r²SCAN single point with electric field gradients (4 atoms, 26×26×26 k-mesh, spin-polarised, 800 eV cutoff): 3.6 min on 16 vCPUs (Intel Xeon).", "r²SCAN single point with electric field gradients (4 atoms, 19×19×19 k-mesh, spin-polarised, 800 eV cutoff): 5.0 min on 4 vCPUs (Intel Xeon).", "r²SCAN single point (4 atoms, 15×15×15 k-mesh, spin-polarised): 76 s on 4 vCPUs (Intel Xeon).", "Together these used 83 vCPU-minutes."]}}